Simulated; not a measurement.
{"material": "amorphous Si₇₃P₂₇ oxide", "family": "silicate glasses and oxynitrides", "design": {"base": "Si", "second": "P", "second_percent": 27, "third": null, "third_percent": 0, "fourth": null, "fourth_percent": 0, "nitrogen": 0}, "nominal_atomic_percent": {"O": 68.1, "P": 8.61, "Si": 23.29}, "method": "One cell of this glass, which learned potentials quenched from the melt and DFT then relaxed. One cell's values scatter about the glass's. Springs kept the hot anions from pairing. So fast a quench leaves more disorder than a real glass has, and the composition may really crystallise or unmix. VASP then calculated the cells in r²SCAN+rVV10 at one k-point, without spin. A cell counts as relaxed if no force is over 0.15 eV/Å. A learned potential proposes how the ions follow a strain or a field, and directions in which it slides are pinned. That can leave one cell's modulus a fifth too high. The moduli are Voigt's averages, an upper bound. Neighbours are counted within 1.32 times the cation's usual distance to its three nearest anions, and their means are over the cations. The mean bond length averages each kind of bond's median. The formation energy is from the elements' crystals and molecules, whose runs had their own cutoff and k-meshes, with no correction. The electrons' responses are plain r²SCAN's. The spectrum is of independent electrons on a finer mesh, with the empty bands raised by HSE06's shift. Tauc's line is fitted where α is 30,000 to 200,000 per cm, and no gap is given where it ends well below the cells' lowest transitions. The index is at 633 nm, from ε∞ in a finite field, with that spectrum's dispersion.", "check_against_measurements": {"summary": "Against measurements on dense films and bulk glasses of oxides and oxynitrides, this method's mean error, and its root-mean-square error in a change, were: density 1% low and 5% (45 cases); Young's modulus 18% low and 21% (29 cases); index 1% high and 3% (34 cases); dielectric constant κ 3% low and 37% (76 cases); Tauc gap 13% low and 23% (31 cases, and 1 with no value). Over amorphous materials of all sorts, they were 1% high and 2% for 50 bond lengths, and 1% high and 13% for 53 coordination numbers. No formation energy or thermal conductivity was compared.", "properties": {"density": {"bar": "met", "least_change_taken_as_resolved": "12%"}, "Young's modulus": {"bar": "missed, with an error in a change of 21% (23% among films), against a bar of 11% and 64% for predicting no change", "least_change_taken_as_resolved": "26%"}, "refractive index": {"bar": "missed, with an error in a change of 4.1% among films, against a bar of 3.5% and 19% for predicting no change", "least_change_taken_as_resolved": "7%"}, "dielectric constant κ": {"bar": "missed, with an error in a change of 37% (45% among films), against a bar of 15% and 90% for predicting no change", "least_change_taken_as_resolved": "57%"}, "Tauc gap": {"bar": "missed, with an error in a change of 23%, against a bar of 9% and 39% for predicting no change", "least_change_taken_as_resolved": "26%"}, "mean bond length": {"bar": "missed, with an error in a change of 2.7% among films, against a bar of 2% and 22% for predicting no change", "least_change_taken_as_resolved": "4%"}, "mean coordination number": {"bar": "missed, with an error in a change of 13% (15% among films), against a bar of 10% and 69% for predicting no change", "least_change_taken_as_resolved": "17%"}}}, "atoms_in_the_cell": {"O": 66, "P": 8, "Si": 23}, "density_g_per_cm3": 2.255, "youngs_modulus_gpa": 60.653, "mean_coordination": 4.032, "mean_bond_length_angstrom": 1.605, "formation_energy_ev_per_atom": -2.746, "bulk_modulus_gpa": 36.187, "shear_modulus_gpa": 24.844, "failures": [], "structure_from_the_learned_potential": {"cubic_cell_side_angstrom": 11.265, "positions_angstrom": {"O": [[11.044, 1.264, 4.762], [2.659, 9.876, 10.616], [10.52, 8.747, 3.99], [5.123, 5.764, 9.82], [0.682, 7.61, 10.855], [10.35, 4.241, 7.568], [10.181, 4.661, 10.152], [6.585, 2.843, 4.782], [3.553, 8.347, 2.091], [3.835, 10.271, 3.861], [4.6, 4.325, 0.601], [6.543, 8.055, 4.187], [7.715, 4.21, 7.559], [6.323, 5.628, 2.157], [0.764, 5.907, 8.843], [1.012, 9.864, 8.73], [10.2, 11.031, 2.839], [3.576, 5.811, 2.416], [9.786, 1.482, 9.592], [4.201, 3.372, 5.371], [3.636, 10.896, 1.297], [1.806, 10.96, 6.508], [8.714, 8.088, 5.7], [5.205, 4.826, 7.265], [4.953, 3.594, 3.003], [6.749, 7.511, 10.748], [6.354, 10.637, 4.535], [2.696, 5.834, 10.647], [8.213, 9.47, 2.815], [10.869, 0.512, 7.645], [10.704, 1.678, 0.762], [2.536, 7.929, 9.054], [8.582, 10.86, 8.312], [1.419, 3.25, 0.692], [10.26, 8.566, 1.415], [5.978, 0.476, 10.615], [2.899, 6.233, 6.633], [2.897, 1.467, 8.123], [3.595, 3.546, 9.599], [1.547, 0.899, 1.871], [8.537, 3.053, 0.052], [8.439, 6.4, 3.577], [6.872, 6.583, 8.347], [8.832, 5.493, 1.099], [9.028, 3.593, 5.368], [6.447, 1.302, 1.832], [8.66, 1.433, 3.848], [8.329, 0.52, 0.338], [4.424, 5.812, 5.015], [5.769, 9.673, 2.172], [1.245, 7.182, 2.08], [4.414, 0.193, 6.259], [4.72, 1.39, 4.017], [1.182, 9.726, 1.267], [10.958, 9.277, 6.581], [8.904, 1.939, 7.35], [1.541, 0.84, 10.86], [2.733, 3.896, 7.151], [1.021, 3.265, 9.005], [7.486, 5.109, 10.193], [7.115, 6.023, 5.799], [3.474, 10.135, 8.293], [2.528, 7.299, 4.344], [8.116, 3.851, 2.922], [4.256, 8.318, 5.906], [9.295, 10.702, 5.157]], "P": [[6.783, 0.763, 0.522], [5.107, 2.828, 4.304], [9.92, 0.542, 4.186], [9.435, 0.766, 8.231], [3.591, 7.08, 5.505], [1.037, 1.844, 0.758], [2.437, 9.461, 9.207], [6.567, 6.364, 9.877]], "Si": [[0.489, 10.475, 7.288], [2.552, 3.022, 8.472], [11.23, 4.495, 8.907], [9.043, 3.525, 6.979], [1.648, 6.772, 9.869], [4.162, 9.809, 2.33], [3.174, 0.14, 7.264], [9.867, 9.166, 5.41], [9.381, 1.697, 11.141], [3.96, 4.827, 10.485], [7.706, 7.145, 4.831], [8.811, 4.626, 11.0], [9.81, 9.425, 2.69], [8.139, 2.927, 4.213], [4.862, 4.93, 2.061], [2.12, 10.936, 0.697], [2.719, 7.138, 2.734], [6.739, 9.476, 3.444], [3.854, 4.791, 6.343], [0.561, 8.257, 1.07], [4.836, 11.17, 4.736], [7.915, 5.387, 2.432], [6.69, 5.409, 7.216]]}}, "structure_relaxed_by_dft": {"cubic_cell_side_angstrom": 11.281, "positions_angstrom": {"O": [[11.067, 1.242, 4.714], [2.645, 9.881, 10.628], [10.531, 8.772, 3.978], [5.164, 5.774, 9.865], [0.7, 7.613, 10.874], [10.386, 4.22, 7.585], [10.209, 4.638, 10.166], [6.607, 2.848, 4.784], [3.528, 8.374, 2.101], [3.837, 10.308, 3.86], [4.603, 4.318, 0.616], [6.529, 8.064, 4.2], [7.748, 4.223, 7.57], [6.342, 5.63, 2.148], [0.785, 5.895, 8.867], [1.017, 9.868, 8.731], [10.173, 11.041, 2.806], [3.599, 5.831, 2.426], [9.768, 1.453, 9.609], [4.246, 3.39, 5.395], [3.622, 10.913, 1.291], [1.815, 11.002, 6.53], [8.721, 8.115, 5.692], [5.229, 4.849, 7.29], [4.969, 3.612, 3.028], [6.802, 7.52, 10.765], [6.361, 10.655, 4.531], [2.727, 5.851, 10.668], [8.207, 9.455, 2.818], [10.876, 0.507, 7.67], [10.694, 1.652, 0.752], [2.539, 7.939, 9.068], [8.585, 10.867, 8.293], [1.375, 3.237, 0.656], [10.261, 8.562, 1.401], [5.941, 0.595, 10.663], [2.901, 6.238, 6.637], [2.94, 1.465, 8.161], [3.621, 3.564, 9.612], [1.527, 0.906, 1.858], [8.538, 3.055, 0.043], [8.443, 6.423, 3.575], [6.893, 6.594, 8.372], [8.867, 5.491, 1.101], [9.053, 3.582, 5.378], [6.452, 1.311, 1.889], [8.677, 1.442, 3.835], [8.291, 0.533, 0.358], [4.445, 5.836, 5.036], [5.76, 9.682, 2.174], [1.237, 7.185, 2.088], [4.427, 0.184, 6.273], [4.734, 1.407, 4.041], [1.161, 9.735, 1.261], [10.975, 9.316, 6.57], [8.923, 1.938, 7.37], [1.511, 0.823, 10.864], [2.759, 3.897, 7.168], [1.044, 3.251, 9.02], [7.518, 5.122, 10.208], [7.141, 6.035, 5.814], [3.473, 10.139, 8.31], [2.531, 7.294, 4.35], [8.133, 3.867, 2.929], [4.233, 8.333, 5.915], [9.303, 10.726, 5.133]], "P": [[6.756, 0.817, 0.556], [5.128, 2.841, 4.32], [9.927, 0.538, 4.154], [9.436, 0.756, 8.238], [3.588, 7.088, 5.513], [1.005, 1.83, 0.738], [2.437, 9.469, 9.221], [6.603, 6.376, 9.9]], "Si": [[0.495, 10.5, 7.297], [2.58, 3.023, 8.49], [11.266, 4.479, 8.925], [9.069, 3.521, 6.99], [1.666, 6.773, 9.888], [4.154, 9.831, 2.329], [3.193, 0.142, 7.288], [9.878, 9.191, 5.402], [9.364, 1.683, 11.156], [3.99, 4.838, 10.507], [7.707, 7.163, 4.835], [8.836, 4.627, 11.013], [9.803, 9.428, 2.673], [8.161, 2.933, 4.213], [4.878, 4.936, 2.069], [2.106, 10.946, 0.693], [2.717, 7.145, 2.737], [6.732, 9.481, 3.444], [3.878, 4.802, 6.363], [0.552, 8.257, 1.072], [4.845, 11.192, 4.744], [7.936, 5.401, 2.428], [6.718, 5.422, 7.235]]}}, "run_times": ["melt and quench on the learned potential PET-MAD-S 1.6 (with VASP's single points, to correct its pressure), 6 runs (97 to 104 atoms): 3,441 to 6,828 s each on 4 vCPUs (AMD EPYC, Intel Xeon).", "r²SCAN+rVV10 relaxation in VASP, 6 runs (97 to 104 atoms): 239 to 1,671 s each on 16 vCPUs (AMD EPYC, Intel Xeon).", "r²SCAN response to a field in VASP, 4 runs (97 to 104 atoms): 677 to 2,007 s each on 16 vCPUs (AMD EPYC, Intel Xeon).", "r²SCAN+rVV10 force constants in VASP, 4 runs (97 to 104 atoms): 516 to 667 s each on 16 vCPUs (AMD EPYC, Intel Xeon).", "r²SCAN+rVV10 elastic constants in VASP, 6 runs (97 to 104 atoms): 818 to 1,326 s each on 16 vCPUs (AMD EPYC, Intel Xeon).", "HSE06 levels in VASP, 4 runs (97 to 104 atoms): 138 to 244 s each on 16 vCPUs (AMD EPYC, Intel Xeon).", "r²SCAN optical spectrum in VASP, 4 runs (97 to 104 atoms): 386 to 1,390 s each on 16 vCPUs (AMD EPYC).", "r²SCAN response to a field in VASP (again, by damped steps, as the Born charges had missed their sum rule) (97 atoms): 2,397 s on 16 vCPUs (AMD EPYC)."]}